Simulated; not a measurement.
{"material": "HfO2 with Ni on 6.25% of the cation sites and compensating vacancies on 3.12% of the O sites, stress-free", "wanted": "its permittivity, stiffness and piezoelectric constants", "series": ["HfO2 with 2 X on cation sites and 2 anion vacancies, in a cell of 32 formula units, stress-free: the element X changes", "Fluorite oxides with 2 Ni on cation sites and 2 anion vacancies, in a cell of 32 formula units, stress-free: the host changes", "HfO2 with n Ni on cation sites and n anion vacancies, in a cell of 32 formula units, stress-free: the number n changes"], "method": "Plane-wave PAW DFT in our DFT code, at 0 K, in a neutral periodic cell of 32 formula units, Hf30Ni2O62, with a smooth cutoff centred at 570 eV (510 in HSE06). Structures were searched with the learned potential PET-MAD, and relaxed on the forces of r²SCAN+rVV10. The cations are in one fixed quasi-random arrangement. Vacancies and guest anions are on the lowest sites that a search of each stress-free phase found. The search for the tetragonal phase leans against forms in which Hf and Zr lose their eighth bond, so such a form can lie lower. The cell's edges are relaxed and its angles held, but for the monoclinic one. The moments of Ni start high and parallel, and there is no Hubbard U. Values in r²SCAN, PBEsol, LDA and HSE06 are each relaxed again in that functional, on its own lattice. Gaps are between the last filled and the first empty level on four k-points that include Γ, after a search for lower electronic states. Optical permittivities and Born charges are by perturbation theory, on k-points that our DFT code refines. The ions' harmonic response, the stiffness and the Berry phases are by finite differences on the k-point (¼, ¼, ¼), and in HSE06 on those four points.", "definitions": "Permittivities are relative and at fixed strain, stiffnesses are at fixed field, and piezoelectric constants are the proper ones. All are those of one domain, with no part from moving walls, hopping defects or a change of phase. Axes 1, 2 and 3 are x, y and z, which lie along or near each cell's a, b and c. In the polar phase a is the long axis, and c points along the polarisation as counted from the fluorite structure. The tetragonal phase has a cell like the fluorite's, and its fourfold axis is that of its largest shift, which is usually a. d33f is along c, with the plane across it clamped. A mean is a third of the trace. The effective polar frequency is that at which one vibration with all the Born charges' strength would give the ions' part of the permittivity. The shifts are means along axis 3, for a field or a strain along it, and linearity is tested only there. Coordinations are Hoppe's effective ones.", "known_errors": ["Mean errors of r²SCAN+rVV10 against measurements at room temperature, with marks that were set beforehand: monoclinic and polar fluorites' static permittivity, 17% on 4 values (mark 25%); bulk yttria-stabilised zirconia's static permittivity, 21% on 4 values (mark 20%) and 44% on 1 change with doping, which misses; doped tetragonal and cubic films' static permittivity, 41% on 6 values (mark 25%), which misses; yttria-stabilised zirconia's optical permittivity, 9% on 1 value (mark 10%).", "For HfO2 and its alloys alone, the sizes were off by these amounts: static permittivity −31 to +145% (8 values).", "For ZrO2 and its alloys alone, the sizes were off by these amounts: static permittivity −11 to +27% (6 values); optical permittivity +9% (1 value).", "Laboratories differ by up to about half on these permittivities. Stiffnesses, piezoelectric constants, strained films and uncompensated vacancies weren't checked against measurements.", "Against denser k-meshes, in one or two doped cells, the semilocal permittivities, stiffnesses and e33 moved by 0.2% at most, and the shears' e by under 2%, but the one k-point splits tetragonal HfO2's two equal principal values by up to 6%.", "In 16 polar cells VASP, along our DFT code's patterns of shifts, differed on average by 2.9% in the ions' part of ε33, 3.7% in e33 and 0.6% in C33.", "In 3 doped hafnias, the standard deviation between two or three quasi-random arrangements was 0 to 2% in the monoclinic phase's mean static permittivity, 1 to 5% in the polar one's, 18 to 39% in the tetragonal one's and 7 to 43% in e33.", "In 5 doped zirconias, the standard deviation between two or three quasi-random arrangements was 0 to 1% in the monoclinic phase's mean static permittivity, 1 to 10% in the polar one's, 2 to 7% in the tetragonal one's and 3 to 32% in e33."], "doubts": ["Some of these results are doubtful; see the notes after them."], "phases": {"polar orthorhombic (Pca2₁)": {"mean_static_permittivity": {"r²SCAN+rVV10": 20.5, "r²SCAN": 21.1, "PBEsol": 21.8, "LDA": 20.8, "HSE06": 20.4}, "static_permittivity_11_22_33": {"r²SCAN+rVV10": [18.3, 21.3, 21.9], "r²SCAN": [18.7, 22.1, 22.5], "PBEsol": [19.6, 23.0, 22.9], "LDA": [18.7, 22.0, 21.8], "HSE06": [18.0, 21.1, 21.9]}, "mean_optical_permittivity": {"r²SCAN+rVV10": 4.7, "r²SCAN": 4.67, "PBEsol": 5.18, "LDA": 5.26, "HSE06": 4.36}, "e33_C_per_m2": {"r²SCAN+rVV10": -0.88, "r²SCAN": -0.79, "PBEsol": -0.86, "LDA": -0.97, "HSE06": -0.8}, "e31_C_per_m2": {"r²SCAN+rVV10": -0.94, "r²SCAN": -1.2, "PBEsol": -0.97, "LDA": -0.7, "HSE06": -1.2}, "e32_C_per_m2": {"r²SCAN+rVV10": -1.11, "r²SCAN": -1.1, "PBEsol": -1.07, "LDA": -1.05, "HSE06": -1.06}, "e15_C_per_m2": {"r²SCAN+rVV10": -0.07, "r²SCAN": -0.13, "PBEsol": -0.08, "LDA": 0.0, "HSE06": -0.14}, "e24_C_per_m2": {"r²SCAN+rVV10": 0.61, "r²SCAN": 0.59, "PBEsol": 0.62, "LDA": 0.67, "HSE06": 0.53}, "d33_pm_per_V": {"r²SCAN+rVV10": -1.1, "r²SCAN": -0.7, "PBEsol": -1.1, "LDA": -1.6, "HSE06": -0.8}, "d31_pm_per_V": {"r²SCAN+rVV10": -1.4, "r²SCAN": -2.4, "PBEsol": -1.6, "LDA": -0.4, "HSE06": -2.6}, "d32_pm_per_V": {"r²SCAN+rVV10": -1.9, "r²SCAN": -1.7, "PBEsol": -1.9, "LDA": -2.0, "HSE06": -1.6}, "d15_pm_per_V": {"r²SCAN+rVV10": -0.9, "r²SCAN": -1.7, "PBEsol": -1.0, "LDA": 0.0, "HSE06": -1.8}, "d24_pm_per_V": {"r²SCAN+rVV10": 7.4, "r²SCAN": 7.2, "PBEsol": 8.1, "LDA": 8.3, "HSE06": 6.3}, "d33f_pm_per_V": {"r²SCAN+rVV10": -2.19, "r²SCAN": -1.99, "PBEsol": -2.28, "LDA": -2.45, "HSE06": -1.98}, "C11_C22_C33_GPa": {"r²SCAN+rVV10": [373, 388, 401], "r²SCAN": [356, 384, 399], "PBEsol": [354, 366, 379], "LDA": [386, 385, 396], "HSE06": [350, 390, 403]}, "C23_C13_C12_GPa": {"r²SCAN+rVV10": [135, 118, 149], "r²SCAN": [132, 110, 139], "PBEsol": [130, 116, 142], "LDA": [140, 132, 160], "HSE06": [131, 105, 135]}, "C44_C55_C66_GPa": {"r²SCAN+rVV10": [82, 84, 113], "r²SCAN": [82, 79, 109], "PBEsol": [77, 78, 106], "LDA": [80, 85, 113], "HSE06": [84, 78, 108]}, "Hill_bulk_and_shear_moduli_GPa": {"r²SCAN+rVV10": [218, 104], "r²SCAN": [211, 102], "PBEsol": [208, 97], "LDA": [225, 103], "HSE06": [209, 103]}, "gap_eV": {"r²SCAN+rVV10": 2.42, "r²SCAN": 2.46, "PBEsol": 0.86, "LDA": 0.53, "HSE06": 4.6}, "lattice_constants_A": {"r²SCAN+rVV10": [5.209, 5.017, 5.057], "r²SCAN": [5.225, 5.03, 5.072], "PBEsol": [5.208, 5.015, 5.055], "LDA": [5.16, 4.973, 5.01], "HSE06": [5.224, 5.035, 5.075]}, "what_explains_them_in_r²SCAN+rVV10": {"volume_per_cation_site_A3": 33.04, "density_g_per_cm3": 10.153, "by_element": {"Ni": {"coordination": 4.9, "bond_A": 2.045, "bader_charge_e": 1.3, "mean_born_charge_e": 2.14, "shift_against_O_pm_per_MV_per_cm": 0.56, "shift_against_O_pm_per_percent_of_strain": -1.0}, "Hf": {"coordination": 6.6, "bond_A": 2.124, "bader_charge_e": 2.72, "mean_born_charge_e": 5.16, "shift_against_O_pm_per_MV_per_cm": 0.72, "shift_against_O_pm_per_percent_of_strain": -0.71}, "O": {"coordination": 3.4, "bond_A": 2.119, "bader_charge_e": -1.36, "mean_born_charge_e": -2.57}}, "largest_shear_stress_that_the_held_shape_leaves_GPa": 1.3, "anions'_mean_polar_shift_A": 0.247, "moment_muB": 4.0, "vacancies'_and_guest_anions'_sites": [{"what": "anion vacancy", "bonded_sites": ["Hf", "Hf", "Ni"], "nearest_dopant_A": 2.2, "nearest_vacancy_A": 3.0}, {"what": "anion vacancy", "bonded_sites": ["Hf", "Hf", "Ni"], "nearest_dopant_A": 2.0, "nearest_vacancy_A": 3.0}], "effective_polar_frequency_per_cm": 308, "ions'_part_of_the_permittivity_33": {"linear": 17.3, "between fields of ±1 MV/cm": 17.3}, "with_the_ions_clamped": {"e33_C_per_m2": 0.54, "C33_GPa": 449}, "ions'_part_of_e33_C_per_m2": {"linear": -1.42, "between strains of ±0.5%": -1.42}}}, "tetragonal (P4₂/nmc)": {"mean_static_permittivity": {"r²SCAN+rVV10": 30.9, "r²SCAN": 46.3, "PBEsol": 35.4, "LDA": 28.2, "HSE06": 45.8}, "static_permittivity's_principal_values": {"r²SCAN+rVV10": [18.9, 30.1, 43.6], "r²SCAN": [18.9, 31.6, 88.5], "PBEsol": [20.1, 32.3, 53.9], "LDA": [20.5, 30.5, 33.6], "HSE06": [18.5, 29.5, 89.2]}, "mean_optical_permittivity": {"r²SCAN+rVV10": 4.72, "r²SCAN": 4.69, "PBEsol": 5.19, "LDA": 5.26, "HSE06": 4.38}, "Hill_bulk_and_shear_moduli_GPa": {"r²SCAN+rVV10": [189, 79]}, "gap_eV": {"r²SCAN+rVV10": 2.82, "r²SCAN": 2.83, "PBEsol": 1.27, "LDA": 0.89, "HSE06": 4.98}, "lattice_constants_A": {"r²SCAN+rVV10": [5.132, 5.058, 5.05], "r²SCAN": [5.154, 5.071, 5.065], "PBEsol": [5.128, 5.057, 5.048], "LDA": [5.07, 5.014, 5.002], "HSE06": [5.15, 5.072, 5.068]}, "share_of_Hf_and_Zr_with_eight_bonds_of_those_that_vacancies_allow": {"r²SCAN+rVV10": 0.53, "r²SCAN": 0.53, "PBEsol": 0.53, "LDA": 0.53, "HSE06": 0.53}, "what_explains_them_in_r²SCAN+rVV10": {"volume_per_cation_site_A3": 32.77, "density_g_per_cm3": 10.236, "by_element": {"Ni": {"coordination": 5.0, "bond_A": 2.035, "bader_charge_e": 1.31, "mean_born_charge_e": 2.14, "shift_against_O_pm_per_MV_per_cm": 1.35}, "Hf": {"coordination": 6.7, "bond_A": 2.132, "bader_charge_e": 2.73, "mean_born_charge_e": 5.18, "shift_against_O_pm_per_MV_per_cm": 1.32}, "O": {"coordination": 3.4, "bond_A": 2.127, "bader_charge_e": -1.36, "mean_born_charge_e": -2.58}}, "largest_shear_stress_that_the_held_shape_leaves_GPa": 1.0, "anions'_mean_tetragonal_shift_along_a_b_c_A": [0.25, 0.0, 0.05], "moment_muB": 4.0, "vacancies'_and_guest_anions'_sites": [{"what": "anion vacancy", "bonded_sites": ["Hf", "Hf", "Hf", "Ni"], "nearest_dopant_A": 2.1, "nearest_vacancy_A": 5.7}, {"what": "anion vacancy", "bonded_sites": ["Hf", "Hf", "Hf", "Ni"], "nearest_dopant_A": 2.1, "nearest_vacancy_A": 5.7}], "effective_polar_frequency_per_cm": 239, "ions'_part_of_the_permittivity_33": {"linear": 31.0, "between fields of ±1 MV/cm": 31.8}}}, "monoclinic (P2₁/c)": {"mean_static_permittivity": {"r²SCAN+rVV10": 16.5, "r²SCAN": 16.9, "PBEsol": 17.6, "LDA": 17.0, "HSE06": 16.3}, "static_permittivity's_principal_values": {"r²SCAN+rVV10": [13.9, 17.3, 18.4], "r²SCAN": [14.3, 17.6, 18.8], "PBEsol": [14.9, 18.3, 19.5], "LDA": [14.3, 17.6, 19.0], "HSE06": [14.0, 16.9, 18.0]}, "mean_optical_permittivity": {"r²SCAN+rVV10": 4.54, "r²SCAN": 4.51, "PBEsol": 5.01, "LDA": 5.23, "HSE06": 4.2}, "Hill_bulk_and_shear_moduli_GPa": {"r²SCAN+rVV10": [199, 96]}, "gap_eV": {"r²SCAN+rVV10": 2.13, "r²SCAN": 2.16, "PBEsol": 0.61, "LDA": 0.35, "HSE06": 4.47}, "lattice_constants_A": {"r²SCAN+rVV10": [5.269, 5.098, 5.157], "r²SCAN": [5.296, 5.119, 5.16], "PBEsol": [5.275, 5.101, 5.153], "LDA": [5.222, 5.053, 5.114], "HSE06": [5.3, 5.131, 5.157]}, "what_explains_them_in_r²SCAN+rVV10": {"angles_deg": [90.0, 90.0, 99.5], "volume_per_cation_site_A3": 34.16, "density_g_per_cm3": 9.819, "by_element": {"Ni": {"coordination": 5.3, "bond_A": 2.05, "bader_charge_e": 1.3, "mean_born_charge_e": 2.08, "shift_against_O_pm_per_MV_per_cm": 0.48}, "Hf": {"coordination": 6.6, "bond_A": 2.118, "bader_charge_e": 2.72, "mean_born_charge_e": 5.09, "shift_against_O_pm_per_MV_per_cm": 0.49}, "O": {"coordination": 3.4, "bond_A": 2.116, "bader_charge_e": -1.36, "mean_born_charge_e": -2.53}}, "largest_shear_stress_that_the_held_shape_leaves_GPa": 0.6, "moment_muB": 4.0, "vacancies'_and_guest_anions'_sites": [{"what": "anion vacancy", "bonded_sites": ["Hf", "Hf", "Ni"], "nearest_dopant_A": 2.1, "nearest_vacancy_A": 2.8}, {"what": "anion vacancy", "bonded_sites": ["Hf", "Hf", "Ni"], "nearest_dopant_A": 2.0, "nearest_vacancy_A": 2.8}], "effective_polar_frequency_per_cm": 347, "ions'_part_of_the_permittivity_33": {"linear": 12.7, "between fields of ±1 MV/cm": 12.7}}}}, "changes": {"from": "HfO2, stress-free", "the polar phase's mean static permittivity": {"r²SCAN+rVV10": -0.4, "r²SCAN": -0.5, "PBEsol": -0.5, "LDA": -0.3, "HSE06": -0.4, "methods_agree_on_the_sign": "yes"}, "the polar phase's e33, in C/m²": {"r²SCAN+rVV10": 0.52, "r²SCAN": 0.48, "PBEsol": 0.48, "LDA": 0.5, "HSE06": 0.5, "methods_agree_on_the_sign": "yes"}, "the polar phase's d33 with its plane clamped, in pm/V": {"r²SCAN+rVV10": 1.23, "r²SCAN": 1.11, "PBEsol": 1.14, "LDA": 1.19, "HSE06": 1.13, "methods_agree_on_the_sign": "yes"}, "the tetragonal phase's mean static permittivity": {"r²SCAN+rVV10": -48.7, "r²SCAN": -75.8, "PBEsol": -50.0, "LDA": -28.0, "HSE06": -35.5, "methods_agree_on_the_sign": "yes"}, "the monoclinic phase's mean static permittivity": {"r²SCAN+rVV10": -0.8, "r²SCAN": -0.7, "PBEsol": -0.6, "LDA": -0.5, "HSE06": -0.7, "methods_agree_on_the_sign": "yes"}}, "r²SCAN+rVV10_structure_of_the_polar_phase": {"cell_A": [[10.417, 0.0, 0.0], [0.0, 10.034, 0.0], [0.0, 0.0, 10.115]], "fractional_positions": {"Ni": "0.9764 0.9576 0.0075; 0.7675 0.5124 0.7268", "Hf": "0.9828 0.9914 0.5049; 0.0103 0.7585 0.7547; 0.0163 0.7581 0.2508; 0.9783 0.4860 0.9949; 0.9821 0.4987 0.5013; 0.0247 0.2784 0.7422; 0.0085 0.2642 0.2657; 0.7486 0.9823 0.7445; 0.7702 0.9920 0.2440; 0.7332 0.7534 0.9939; 0.7310 0.7590 0.4945; 0.7664 0.4921 0.2521; 0.7417 0.2540 0.0028; 0.7355 0.2642 0.5117; 0.4812 0.9902 0.0029; 0.4804 0.9919 0.5003; 0.5147 0.7535 0.7480; 0.5163 0.7593 0.2492; 0.4929 0.4881 0.0015; 0.4850 0.4902 0.5006; 0.5238 0.2634 0.7535; 0.5216 0.2568 0.2536; 0.2604 0.9897 0.7576; 0.2626 0.9887 0.2540; 0.2299 0.7574 0.0020; 0.2322 0.7605 0.5038; 0.2708 0.4988 0.7494; 0.2670 0.4913 0.2448; 0.2503 0.2602 0.9881; 0.2374 0.2580 0.4976", "O": "0.8615 0.8766 0.8707; 0.8771 0.8540 0.6240; 0.8671 0.8590 0.3745; 0.8772 0.8375 0.1253; 0.9301 0.5883 0.8241; 0.8148 0.5922 0.5514; 0.9350 0.5879 0.3170; 0.8126 0.5821 0.0654; 0.8980 0.3122 0.8900; 0.8830 0.3650 0.6295; 0.8674 0.3553 0.3817; 0.8846 0.3568 0.1336; 0.8294 0.1007 0.5972; 0.9328 0.0924 0.3312; 0.8438 0.0925 0.0778; 0.6052 0.8952 0.8725; 0.6267 0.8940 0.6202; 0.6143 0.8968 0.3721; 0.6339 0.8944 0.1208; 0.6848 0.6695 0.8113; 0.5618 0.6639 0.5625; 0.6836 0.6629 0.3140; 0.5662 0.6609 0.0680; 0.6212 0.3840 0.8848; 0.6307 0.3986 0.6287; 0.6195 0.3941 0.3792; 0.6364 0.3912 0.1305; 0.6889 0.1516 0.8288; 0.5734 0.1548 0.5793; 0.6863 0.1576 0.3288; 0.5740 0.1517 0.0793; 0.3615 0.8564 0.8773; 0.3779 0.8582 0.6281; 0.3663 0.8538 0.3772; 0.3819 0.8551 0.1263; 0.4370 0.5879 0.8211; 0.3176 0.5914 0.5694; 0.4335 0.5863 0.3138; 0.3151 0.5830 0.0656; 0.3730 0.3587 0.8714; 0.3842 0.3535 0.6246; 0.3669 0.3557 0.3723; 0.3897 0.3518 0.1223; 0.4211 0.1015 0.8319; 0.3158 0.0922 0.5768; 0.4294 0.0924 0.3251; 0.3056 0.0897 0.0742; 0.1090 0.8893 0.8826; 0.1279 0.8989 0.6311; 0.1164 0.8940 0.3809; 0.1336 0.8898 0.1321; 0.1840 0.6650 0.8167; 0.0651 0.6645 0.5735; 0.1854 0.6580 0.3234; 0.0711 0.6449 0.0770; 0.1299 0.4046 0.8709; 0.1361 0.3997 0.6221; 0.1164 0.3977 0.3735; 0.1309 0.3538 0.1188; 0.1558 0.1501 0.8372; 0.0700 0.1628 0.5730; 0.1776 0.1579 0.3199"}}, "notes_on_the_results": {"doubts": ["In LDA the polar phase's gap is under 0.6 eV, where a functional's error in the gap can weigh heavily on the responses.", "In every method the tetragonal cell has distorted with the cell's own period, and only 53% of the Hf and Zr that could have eight bonds keep them. That can halve its permittivity.", "The methods disagree widely on the tetragonal phase's mean static permittivity: from 28.2 to 46.3.", "In LDA the monoclinic phase's gap is under 0.6 eV, where a functional's error in the gap can weigh heavily on the responses."]}, "run_times": ["one phase's search with PET-MAD, and its r²SCAN+rVV10 relaxations in our DFT code, 3 runs (94 atoms): 2,650 to 3,205 s each on 4 vCPUs (AMD EPYC).", "one phase's search with PET-MAD, and its r²SCAN+rVV10 relaxations in our DFT code, 3 runs (94 atoms): 2,524 to 4,432 s each on 8 vCPUs (AMD EPYC).", "r²SCAN+rVV10 relaxations and responses to fields and strains, for 3 phases, in our DFT code (94 atoms): 10,017 s on 16 vCPUs (AMD EPYC).", "the phases relaxed again in r²SCAN, in our DFT code, with steps from PET-MAD (94 atoms): 702 s on 4 vCPUs (AMD EPYC).", "r²SCAN relaxations and responses to fields and strains, for 3 phases, in our DFT code (94 atoms): 10,950 s on 8 vCPUs (AMD EPYC).", "the phases relaxed again in PBEsol, in our DFT code, with steps from PET-MAD (94 atoms): 402 s on 4 vCPUs (AMD EPYC).", "PBEsol relaxations and responses to fields and strains, for 3 phases, in our DFT code (94 atoms): 4,126 s on 8 vCPUs (AMD EPYC).", "the phases relaxed again in LDA, in our DFT code, with steps from PET-MAD (94 atoms): 455 s on 4 vCPUs (AMD EPYC).", "LDA relaxations and responses to fields and strains, for 3 phases, in our DFT code (94 atoms): 3,872 s on 8 vCPUs (AMD EPYC).", "HSE06 relaxations and responses to fields and strains, for 3 phases, in our DFT code (94 atoms): 1,695 s on one H200."]}